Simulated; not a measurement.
{"formula": "Y6ScS8", "space_group": "Fm-3m", "property": "plasma frequency and Fermi velocity", "method": {"name": "r²SCAN", "program": "The DFT code and BoltzTraP2 26.3.1", "known_error": "In our tests on 28 metals, its plasma frequencies missed the measured ones by 13% in the median and were mostly too high, most of all in the magnets Fe and FeSn, at 1.7 and 2.6 times the measured."}, "notes": ["BoltzTraP2 interpolated the bands from 8112 irreducible k-points. The sums over the Fermi surface are at 300 K, without spin–orbit coupling. The plasma frequency is Drude's, unscreened. All electrons are taken to have one mean free path λ, which isn't calculated. Correlations that make electrons heavier are left out."], "values": {"plasma_frequency_eV": 4.22, "rms_fermi_velocity_1e5_m_per_s": 6.46, "resistivity_times_mean_free_path_1e-16_ohm_m2": 19.3}, "structure": {"cell": {"a": 10.979}, "sites": [["Y", "24d", 0, 0.25, 0.25], ["Sc", "4a", 0, 0, 0], ["S", "8c", 0.25, 0.25, 0.25], ["S", "24e", 0.2419, 0, 0]], "relaxed_in": "r²SCAN", "starting_structure": "a calculated one from the Alexandria database"}, "ground_state": {"method": "r²SCAN", "program": "dft", "energy_above_hull_meV_per_atom": 0, "magnetic_order": "none"}, "notes_on_the_results": {"notes": ["On their own k-mesh, these sums have 0.36 states per eV and atom at the Fermi level."]}, "run_times": {"this_property": ["r²SCAN single point with band energies, 2 runs (15 atoms, 5×5×5 k-mesh): 13 s (bands at 16 k-points) and 18 s (bands at 35 k-points) on 4 vCPUs (AMD EPYC).", "r²SCAN single point with band energies, 18 runs (15 atoms, 5×5×5 k-mesh): from 9 s (bands at 72 k-points) to 75 s (bands at 1,622 k-points) on 16 vCPUs (AMD EPYC), summing to 11 min.", "BoltzTraP2, band interpolation and Boltzmann transport, 7 runs (15 atoms, 6 bands): from 6 s (16 irreducible k-points) to 2.0 min (2,925 irreducible k-points) on 4 vCPUs (Intel Xeon), summing to 3.1 min.", "BoltzTraP2, band interpolation and Boltzmann transport (15 atoms, 6 bands, 8,112 irreducible k-points): 14 min on 32 vCPUs (AMD EPYC).", "Together these used 11 vCPU-hours."]}}